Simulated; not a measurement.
{"subject": "Diffusion of one W adatom on Ru(0001) with Mo in a quarter of its top layer", "series": ["Adatoms on Ru(0001) with Mo in a quarter of its top layer, in which the adatom changes", "W adatoms on Ru(0001), with a solute in a quarter of its top layer, in which the solute changes"], "substrate": "The cell has Mo₄Ru₆₀ and one adatom, in 10.79 × 10.79 Å at 60°, and is 21.9 Å high. It was cut from the hcp crystal (a = 2.697 Å in r²SCAN+rVV10, and r²SCAN+rVV10's c/a of 1.577), with close-packed rows along x, and its lowest 32 atoms are held. The added element's arrangement is a chosen model, p(2×2), and wasn't compared with others, such as mixed, clustered or misfitted ones. The clean slab was relaxed in each semilocal method, also from one random shake, which found nothing lower by over 0.02 eV. No other reconstruction was tried, whatever the real face does.", "method": {"r²SCAN+rVV10": "Plane-wave PAW in the DFT code, with a cutoff of 450 eV (the middle of a smooth one), 3 × 3 k-points centred on Γ, Gaussian smearing of 0.15 eV extrapolated to zero, and a dipole correction. Sites and saddles were run without spin, unless a test of each found a lower magnetic state. Each site and saddle is converged to 0.03 eV/Å on DFT's own forces, and each saddle's DFT curvature along its path is negative or nearly zero, unless a doubt says otherwise. Forces had an SCF tolerance of 1e-6 eV an atom, which is looser than the default. Each energy had the default, and the program's search for lower electronic states.", "PBEsol": "Converged in the same way at its own lattice constant (-0.2%), with a cutoff of 420 eV. Its points began at r²SCAN+rVV10's, and it had no search of its own for other sites or paths.", "RPBE": "Converged in the same way at its own lattice constant (+1.4%), with a cutoff of 420 eV. Its points began at r²SCAN+rVV10's, and it had no search of its own for other sites or paths.", "search": "The learned potential PET-MAD-S v1.6.0 and then PET-OMAD-S v1.0.0, corrected to this case's 14 r²SCAN+rVV10 points, proposed the structures. From 9 unlike places it found 3 sites and traced 1 path between sites, and 1 exchange with one surface atom, of which DFT followed the lowest if it came within about 0.6 eV of the hops. Every energy here is DFT's, but which sites a saddle joins, and the stability of each point in other directions, rest on that corrected potential. An exchange that DFT didn't follow can still end far below the adatom's lowest site.", "left_out": "The energies have no zero-point or thermal part, and no spin–orbit coupling. The cell is neutral, and the surface has no defects but those named."}, "known_errors": ["No measurement on a strained, capped, alloyed or partly covered metal was compared. Against 87 measured barriers on flat faces, mostly of metals, r²SCAN+rVV10's median error is 26% (0.08 eV), more often too high than too low, which misses our mark of 20%. Between cases that share an adatom or a substrate and differ by over 0.1 eV, it has the right order in 169 of 186 pairs, with a mean error of 47% of the mean difference. The measurements have errors too, and those of different laboratories sometimes differ severalfold. On the 67 that all three have, the median errors are 25% in r²SCAN+rVV10, 26% in PBEsol and 19% in RPBE.", "Against 26 measured adsorption energies of metal atoms, nearly all on metals, r²SCAN+rVV10's median error is 26% (0.53 eV; always guessing the measured median gives 15%), and it binds too strongly in 21. That misses our mark of 10%.", "A harder search from other starts, begun on another potential, was made for 24 random cases of this sort. It changed none of 31 barriers by over 0.03 eV, and 2 more had a value in only one of the searches. Rearranged structures are only met by chance, and it met one over 0.1 eV below the usual search's lowest in 1 of those cases. In one its lowest site was 1.6 eV (20%) higher.", "In 15 random cases on flat metals, two more layers with a finer k-mesh and more vacuum changed barriers by a mean of 0.01 eV (2% of their mean size) and at most 0.03 eV, and adsorption energies by a mean of 0.04 eV (1% or less of their mean size) and at most 0.14 eV. In 1 case the larger cell gave no barrier. In one more the two cells' lowest sites were unlike structures, 2.8 eV apart.", "In 11 random cases on flat metals, a wider cell changed barriers by a mean of 0.01 eV (3% of their mean size) and at most 0.07 eV, and adsorption energies by a mean of 0.04 eV (1% of their mean size) and at most 0.11 eV. In one more the two cells' lowest sites were unlike structures, 1.1 eV apart."], "meanings": "An adsorption energy is from the clean slab and the free atom, and is negative where the atom binds. A barrier for hopping is the highest saddle on the lowest route that was found from the adatom's lowest site to a copy of it, less that site's energy. A structure counts as rearranged, and not as a site, if an atom of the slab has left its place, or if the adatom lies over 2 Å below where it would touch the slab from above (by covalent radii).", "energies_eV": {"barrier for hopping, in the easiest direction": {"r²SCAN+rVV10": 1.147, "PBEsol": 1.115, "RPBE": 1.032}, "adsorption energy": {"r²SCAN+rVV10": -7.009, "PBEsol": -7.834, "RPBE": -6.468}}, "agreement_between_methods": ["The barrier for hopping spans 0.115 eV among these 3 methods, or 10% of their mean size.", "The adsorption energy spans 1.366 eV among these 3 methods, or 19% of their mean size.", "They agree on the sign of each energy that more than one of them gives."], "rates_per_second": {"about": "At 25, 100, 250 and 400 °C, for crossing one copy of that saddle from the site that its barrier counts from, by transition-state theory with no tunnelling or recrossing. Every method takes r²SCAN+rVV10's prefactors, which treat the adatom alone, on a held slab, as a quantum harmonic oscillator. The prefactors haven't been checked against measurements, and an error of 0.1 eV in a barrier changes a rate 49-fold at 25 °C and 5.6-fold at 400 °C.", "hopping, in the easiest direction": {"prefactor": "2.9e12, 2.9e12, 2.9e12, 2.9e12 (from vibrations of 3.0, 3.0 and 5.9 THz at the site, and 3.3 and 5.7 THz across the saddle)", "r²SCAN+rVV10": "1.2e-7, 9.3e-4, 2.6e1, 7.4e3", "PBEsol": "4.1e-7, 2.5e-3, 5.2e1, 1.3e4", "RPBE": "1.0e-5, 3.3e-2, 3.3e2, 5.4e4", "fastest_over_slowest": "88, 36, 13, 7.3"}}, "routes_in_r²SCAN+rVV10": {"barrier for hopping, in the easiest direction": "Routes of this height span the whole plane. On the corrected potential one of them has 2 moves, of 2.7 and 2.7 Å, and advances by (-5.4, 0.0) Å."}, "sites_and_saddles_in_r²SCAN+rVV10": {"lowest site": {"place": "an hcp hollow (above an atom of the second layer)", "nearest_neighbours_A": "3 Ru at 2.33", "height_over_the_clean_slab's_outermost_atom_A": 1.73, "most_displaced_atom_of_the_slab": "Ru, by 0.14 Å", "adatom's_Bader_charge_e": 0.47, "adatom's_Hirshfeld_moment_muB": 0.0, "change_in_the_work_function_eV": -0.66, "atoms_around_the_adatom_A": "W 0.00 0.00 0.00; Ru -1.43 -0.82 -1.65; Ru 1.43 -0.82 -1.65; Ru 0.00 1.65 -1.65; Mo 0.00 -3.13 -1.72; Mo -2.71 1.57 -1.72; Mo 2.71 1.57 -1.72; Ru 0.00 0.00 -3.83"}, "saddle of the hop": {"energy_over_the_lowest_site_eV": 1.147, "place": "0.2 Å from a bridge", "nearest_neighbours_A": "1 Ru at 2.25, 1 Mo at 2.38, 1 Ru at 2.66", "height_over_the_clean_slab's_outermost_atom_A": 1.77, "most_displaced_atom_of_the_slab": "Mo, by 0.18 Å", "adatom's_Bader_charge_e": 0.27, "adatom's_Hirshfeld_moment_muB": 0.0, "change_in_the_work_function_eV": -0.57, "adatom's_rough_share_of_the_motion_along_the_path": 0.9, "atoms_around_the_adatom_A": "W 0.00 0.00 0.00; Ru -0.86 1.09 -1.77; Mo 0.63 -1.51 -1.73; Ru 1.86 0.94 -1.65; Ru -2.13 -1.36 -1.71; Ru 0.56 3.32 -1.78; Ru 3.27 -1.37 -1.78; Ru -0.80 -0.58 -3.86; Ru -3.53 0.99 -1.78"}, "other site 1": {"energy_over_the_lowest_site_eV": 0.521, "place": "an hcp hollow (above an atom of the second layer)", "nearest_neighbours_A": "2 Ru at 2.32, 1 Mo at 2.49", "height_over_the_clean_slab's_outermost_atom_A": 1.77, "most_displaced_atom_of_the_slab": "Mo, by 0.13 Å", "adatom's_Bader_charge_e": 0.31, "adatom's_Hirshfeld_moment_muB": 0.0, "change_in_the_work_function_eV": -0.62, "atoms_around_the_adatom_A": "W 0.00 0.00 0.00; Ru -0.15 1.56 -1.71; Ru 1.28 -0.91 -1.71; Mo -1.58 -0.91 -1.70; Ru 2.58 1.49 -1.76; Ru -2.84 1.48 -1.76; Ru -0.13 -3.20 -1.76; Ru -0.15 -0.08 -3.87"}}, "clean_surface": {"work_function_eV": {"r²SCAN+rVV10": 5.12, "PBEsol": 5.12, "RPBE": 4.78}, "top_layer's_d_band_centre_from_the_Fermi_level_eV": {"r²SCAN+rVV10": {"Mo": -0.35, "Ru": -1.5}}}, "free_atom": {"moment_muB": {"r²SCAN+rVV10": 6.0, "PBEsol": 6.0, "RPBE": 6.0}, "note": "Each is that method's lowest state, while the real atom has 4 unpaired electrons (by ASE's table)."}, "run_times": ["r²SCAN+rVV10 relaxation of a bulk metal in the DFT code (2 atoms): 12 s on 8 vCPUs (AMD EPYC).", "r²SCAN+rVV10 relaxation of a clean slab (64 atoms): 632 s on 16 vCPUs (AMD EPYC).", "search for sites and paths on the learned potential PET-MAD-S v1.6.0 (65 atoms): 293 s on 8 vCPUs (Intel Xeon).", "r²SCAN+rVV10 single points that steer the search in the DFT code, 4 runs (65 atoms): 12 to 22 s each on one H100.", "search for sites and paths on the learned potential PET-OMAD-S v1.0.0, corrected to the DFT points so far, 2 runs (65 atoms): 127 to 132 s each on 8 vCPUs (AMD EPYC).", "r²SCAN+rVV10 points that settle a minimum, and its search for lower states, in the DFT code, 2 runs (65 atoms): 47 to 55 s each on one H100.", "r²SCAN+rVV10 points that settle a saddle, and its search for lower states, in the DFT code (65 atoms): 50 s on one H100.", "r²SCAN+rVV10 single point of a clean slab, with the search for lower states, in the DFT code (64 atoms): 718 s on 16 vCPUs (AMD EPYC).", "r²SCAN+rVV10 states of a free atom in the DFT code (1 atoms): 31 s on 8 vCPUs (AMD EPYC).", "r²SCAN+rVV10 single points for the adatom's vibrations in the DFT code, 2 runs (65 atoms): 22 s each on one H100.", "PBEsol relaxation of a bulk metal in the DFT code (2 atoms): 8 s on 8 vCPUs (AMD EPYC).", "PBEsol relaxation of a clean slab, 2 runs (64 atoms): 23 to 190 s each on 16 vCPUs (AMD EPYC).", "PBEsol single point of a clean slab, with the search for lower states, in the DFT code (64 atoms): 197 s on 16 vCPUs (AMD EPYC).", "PBEsol states of a free atom in the DFT code (1 atoms): 13 s on 8 vCPUs (AMD EPYC).", "PBEsol points that settle a minimum, and its search for lower states, in the DFT code (65 atoms): 23 s on one H100.", "PBEsol points that settle a saddle, and its search for lower states, in the DFT code (65 atoms): 27 s on one H100.", "RPBE relaxation of a bulk metal in the DFT code (2 atoms): 8 s on 8 vCPUs (AMD EPYC).", "RPBE relaxation of a clean slab, 2 runs (64 atoms): 21 to 209 s each on 16 vCPUs (AMD EPYC).", "RPBE single point of a clean slab, with the search for lower states, in the DFT code (64 atoms): 215 s on 16 vCPUs (AMD EPYC).", "RPBE states of a free atom in the DFT code (1 atoms): 13 s on 8 vCPUs (AMD EPYC).", "RPBE points that settle a minimum, and its search for lower states, in the DFT code (65 atoms): 25 s on one H100.", "RPBE points that settle a saddle, and its search for lower states, in the DFT code (65 atoms): 29 s on one H100."]}